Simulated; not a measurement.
{"molecule": "TiCl3(dmp)", "what": "The cross section and rate for the ionisation of trichloro(3-dimethylaminopropyl)titanium by electrons, with its polarisability, in the gas", "formula": "C5H12Cl3NTi", "ligands": {"dmp": "3-dimethylaminopropyl"}, "about": "Each species is calculated as one molecule in vacuum, in its lowest form found. Molecules are chosen to fill series, and some have never been made.", "series": ["The ions of MCl3(dmp), in the gas", "The ions of TiCl3X, in the gas"], "method": {"structure": "The lowest form found of the neutral, a singlet, from starts that the learned potential OrbMol-v2 proposed. It was relaxed in ωB97X-D3(BJ), in PySCF.", "cross_section": "The binary-encounter-Bethe (BEB) model of Kim and Rudd (Phys. Rev. A 50, 3954), a formula with no fitted constant, on the binding and kinetic energies of Hartree–Fock orbitals from PySCF 2.15.1. Those are in def2-TZVP. The level with the largest share (89%) of the orbital that ωB97X-D3(BJ)'s ion lacks is moved to ωB97M-V's vertical ionisation energy, as is any that lies above that, and the others keep Hartree–Fock's energies, which are often too deep. The rates depend strongly on those levels, so they're rougher than the peak. It's the total over all the ions that a collision gives, but leaves out excitation followed by autoionisation. Orbitals of like energies are listed together. Atoms beyond Ne have that basis uncontracted, and SBKJC core potentials, after Huo and Kim (Chem. Phys. Lett. 319, 576). Ionisation from those cores is left out.", "on_G₀W₀'s_levels": "The same sum, on ωB97X-D3(BJ)'s orbitals in that basis, with their binding energies from PySCF's G₀W₀ (density-fitted, by analytic continuation), and with no level moved. Each estimates a band of the photoelectron spectrum, without spin–orbit coupling, though beyond about 20 eV a real band often breaks up into satellites. Levels that DFT puts deeper than 40 eV only keep DFT's energies, and are marked so. A level's make-up is Löwdin's, in the free atoms' orbitals.", "dipole_and_polarisability": "ωB97M-V without its VV10 term, in PySCF, with all electrons in x2c-TZVPPall and diffuse functions. The polarisability is the electronic part alone, from the dipole in small static fields."}, "checks_against_measurements": ["On 1 measured peak cross section of a transition metal's compound, BEB on Hartree–Fock's levels is off by 0.30 Å² (2.0%), but that is too few to judge. BEB on G₀W₀'s levels is off by 9.7%.", "The rates, and the cross sections away from the peak, aren't checked.", "On 23 measured first photoelectron bands of transition metals' compounds (mostly closed shells), G₀W₀ is off by a mean of 0.25 eV (2.6%) and at most 0.7 eV, which passes the limit of 5% that was set beforehand. Their deeper levels aren't checked.", "On 16 measured polarisabilities (of hydrides, halides, three metallocenes and OsO4), ωB97M-V is off by a mean of 0.31 Å³ (3.6%), which passes the limit of 6% that was set beforehand, as do its trends. It had no case like this one, so this counts as unchecked."], "vertical_ionisation_energy_eV": {"ωB97M-V": 9.42, "PBE0-D3(BJ)": 9.14, "r²SCAN-D4": 8.93, "B2GP-PLYP-D3(BJ)": 9.22}, "Hartree–Fock_orbitals_[binding_eV,kinetic_eV,electrons]": [[10.9, 41.8, 2, "moved to the ionisation energy"], [11.4, 25.6, 2], [11.7, 29.3, 2], [12.1, 31.0, 2], [12.2, 26.5, 2], [12.8, 29.0, 2], [12.9, 25.2, 4], [13.5, 30.7, 4], [13.7, 29.8, 2], [14.0, 31.3, 2], [14.4, 29.5, 2], [14.6, 36.9, 2], [14.9, 32.5, 2], [15.2, 29.7, 2], [16.1, 28.0, 4], [17.3, 26.7, 2], [17.9, 32.5, 2], [18.8, 28.7, 2], [19.3, 27.1, 2], [21.9, 35.8, 2], [23.8, 37.5, 2], [26.0, 37.4, 2], [26.9, 36.5, 2], [28.5, 16.2, 4], [29.1, 15.8, 2], [29.3, 36.0, 2], [35.0, 45.8, 2], [53.4, 66.6, 6], [83.8, 37.7, 2], [306.5, 435.9, 10], [425.3, 602.0, 2]], "BEB_cross_section_Å²": {"10 eV": 0.0725, "12 eV": 0.437, "15 eV": 2.84, "20 eV": 8.77, "30 eV": 17.5, "50 eV": 24.9, "70 eV": 26.6, "100 eV": 26.0, "200 eV": 20.7, "500 eV": 12.1, "1000 eV": 7.35}, "its_peak": {"eV": 76, "Å²": 26.7}, "BEB_rate_coefficient_for_Maxwellian_electrons_m³_per_s": {"kT = 2 eV": {"value": 4.3e-16, "with_the_methods'_highest_and_lowest_ionisation_energies": [4.3e-16, 4.9e-16]}, "kT = 3 eV": {"value": 4.1e-15, "with_the_methods'_highest_and_lowest_ionisation_energies": [4.1e-15, 4.4e-15]}, "kT = 5 eV": {"value": 3e-14, "with_the_methods'_highest_and_lowest_ionisation_energies": [3e-14, 3.1e-14]}, "kT = 10 eV": {"value": 1.7e-13, "with_the_methods'_highest_and_lowest_ionisation_energies": [1.7e-13, 1.7e-13]}}, "on_G₀W₀'s_levels": {"G₀W₀_levels_[binding_eV,kinetic_eV,electrons,make-up]": [[9.7, 45.1, 2, "45% C 2p, 25% Cl 3p"], [10.5, 26.9, 2, "90% Cl 3p"], [10.6, 32.1, 2, "65% Cl 3p"], [11.0, 33.8, 2, "55% Cl 3p, 21% N 2p"], [11.3, 25.9, 2, "85% Cl 3p"], [11.7, 27.9, 4, "70% Cl 3p"], [11.9, 27.1, 2, "78% Cl 3p"], [12.3, 31.8, 4, "64% Cl 3p"], [12.7, 31.8, 4, "50% Cl 3p, 24% C 2p"], [13.1, 31.0, 2, "50% C 2p, 28% Cl 3p"], [13.4, 37.9, 2, "53% C 2p, 20% H 1s"], [14.0, 31.7, 4, "53% C 2p, 34% H 1s"], [15.0, 28.7, 4, "61% C 2p, 32% H 1s"], [15.9, 27.2, 2, "60% C 2p, 28% H 1s"], [16.4, 33.6, 2, "50% C 2p, 21% N 2p"], [17.4, 28.3, 4, "52% C 2p, 22% H 1s"], [19.5, 36.6, 2, "33% H 1s, 28% C 2p"], [21.0, 38.3, 2, "30% C 2s, 30% H 1s"], [22.6, 38.5, 2, "47% C 2s, 26% H 1s"], [23.8, 16.4, 4, "90% Cl 3s"], [23.8, 37.5, 2, "46% C 2s, 29% H 1s"], [24.2, 16.2, 2, "85% Cl 3s"], [25.2, 36.6, 2, "55% C 2s"], [29.7, 46.6, 2, "42% N 2s, 26% C 2s"], [45.7, 65.5, 6, "98% Ti 3p", "DFT's"], [71.1, 37.1, 2, "97% Ti 3s", "DFT's"], [280.5, 435.5, 10, "99% C 1s", "DFT's"], [394.1, 601.5, 2, "100% N 1s", "DFT's"]], "BEB_cross_section_Å²": {"10 eV": 0.0386, "12 eV": 0.867, "15 eV": 4.58, "20 eV": 11.6, "30 eV": 21.5, "50 eV": 29.3, "70 eV": 30.8, "100 eV": 29.8, "200 eV": 23.4, "500 eV": 13.6, "1000 eV": 8.21}, "its_peak": {"eV": 72, "Å²": 30.8}, "BEB_rate_coefficient_for_Maxwellian_electrons_m³_per_s": {"kT = 2 eV": 6.7e-16, "kT = 3 eV": 6e-15, "kT = 5 eV": 4.1e-14, "kT = 10 eV": 2.2e-13}, "agreement": "Its first level, at 9.65 eV, is 2% above ωB97M-V's vertical ionisation energy. Its peak is 16% above that on Hartree–Fock's levels, and its rate at kT = 3 eV is 45% above theirs."}, "in_ωB97M-V": {"dipole_moment_D": 6.32, "mean_polarisability_Å³": 22.1}, "atoms_in_ωB97X-D3(BJ)_Å": "Ti 0.000 0.000 0.000; Cl -1.173 -1.651 0.908; Cl -0.007 1.502 1.618; Cl 1.862 -1.173 -0.396; C -1.585 0.388 -1.291; C -1.448 1.629 -2.178; C -0.256 2.455 -1.712; N 0.877 1.535 -1.452; C 1.297 0.888 -2.715; C 2.027 2.279 -0.903; H -1.821 -0.534 -1.845; H -2.379 0.508 -0.534; H -1.318 1.343 -3.233; H -2.355 2.253 -2.143; H 0.045 3.225 -2.447; H -0.487 2.961 -0.764; H 0.551 0.155 -3.045; H 2.243 0.360 -2.556; H 1.428 1.652 -3.502; H 2.425 2.980 -1.657; H 1.713 2.840 -0.015; H 2.814 1.569 -0.616", "run_times": ["ωB97X-D3(BJ) relaxations of a neutral species, with its vibrations, and its single points in four functionals and with spin–orbit coupling, and its ions at that structure, its Hartree–Fock orbitals and its dipole in small fields, in PySCF (22 atoms): 1,223 s on 16 vCPUs (AMD EPYC).", "ωB97X-D3(BJ) single points of a neutral and its cation, with the neutral's Hartree–Fock orbitals and G0W0 levels, in PySCF (22 atoms): 344 s on 16 vCPUs (AMD EPYC)."]}